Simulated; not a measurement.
{"formula": "CaZnAsF", "space_group": "P4/nmm", "property": "lattice thermal conductivity", "of": {"temperature_K": 600}, "method": {"name": "the phonons' Boltzmann equation with three-phonon, four-phonon and isotope scattering, and wave-like tunnelling between branches, on forces from r²SCAN", "program": "The DFT code, phono3py 4.13 and FourPhonon 1.3, with our own scripts for the force constants", "known_error": "In our tests near 300 K, some in PBEsol, crystals that were too anharmonic for this method or had imaginary modes came out at 0.3 to 4 times the measured value."}, "notes": ["The crystal is taken as perfectly ordered, and any mixing of its elements on one kind of site, as in a solid solution, would usually lower the conductivity, and greatly if their masses differ widely.", "Wavevectors q are in the reciprocal axes of the conventional cell.", "The remaining notes are on the crystal's structure and ground state.", "The gap in r²SCAN is typically 20 to 30% too narrow, by our tests."], "caution": "Some of these results are doubtful; see the notes after them.", "structure": {"origin_choice": 2, "cell": {"a": 3.972, "c": 8.783}, "sites": [["Ca", "2c", 0.25, 0.25, 0.3562], ["Zn", "2a", 0.75, 0.25, 0], ["As", "2c", 0.25, 0.25, 0.8196], ["F", "2b", 0.75, 0.25, 0.5]], "relaxed_in": "r²SCAN", "starting_structure": "a calculated one from the Alexandria database"}, "values": {"conductivity_W_per_m_K": null}, "ground_state": {"method": "r²SCAN", "program": "dft", "energy_above_hull_meV_per_atom": 29, "magnetic_order": "none"}, "notes_on_the_results": {"notes": ["The conductivity isn't settled, since in displacements as large as thermal motion's at 600 K the cubic forces are 30.6% of the harmonic ones, and we trust force constants of the lattice at rest only up to 30%. Its phonons' widths are on average 5.8% of their frequencies. The fitted force constants give no imaginary phonon.", "The solution itself came to 1.81 W/(m K), as a mean over directions. That and the figures below may be far off, and count as no values. In our tests, crystals that were too anharmonic mostly came out at 0.4 to 0.9 times their measured conductivities, but CuI at 4 times. The force constants were fitted to the forces in 90 randomly displaced supercells, with Born charges found by perturbation theory with r²SCAN.", "By direction, the solution came to 2.15 W/(m K) in the plane of a and b, and 1.11 along c.", "The heat capacity is 2.35 MJ/(m³ K). In displacements as large as classical thermal motion's, the cubic forces are 31% of the harmonic ones. The strongest bonds set that figure, which says little of a loosely held atom. Over all the modes, most of which carry little heat, the phonons' widths are on average 5.8% of their frequencies. Four-phonon collisions make 18% of the scattering of those that carry the heat.", "Half of the heat is carried by phonons below 57 cm⁻¹, and nine tenths below 220, in a spectrum that reaches 416. Half is carried by free paths of over 5.7 nm, in modes that hold 1.5% of the heat capacity. Half is carried by phonons that are faster than 2.2 km/s, and half by those that live longer than 2.7 ps. These medians follow whichever modes still carry the heat, so more scattering can raise them.", "By frequency, in steps of 50 cm⁻¹ from zero, the shares of the heat are 46, 24, 14, 5, 4 and 4%, with 3% above 300. By branch, counted from the lowest at each wavevector, the first 6 carry 16, 20, 28, 5, 5 and 3%, and the other 18 together 24%.", "These are the 8 modes with the largest shares of the heat on this mesh of 1,183 wavevectors, each with its number of equivalent wavevectors, its frequency, speed and lifetime, and their joint share: branch 3 at q = (1/13, 0, 0), ×4, 35 cm⁻¹, 5.3 km/s, 19 ps, 7.0%; branch 3 at q = (0, 0, 1/7), ×2, 23 cm⁻¹, 4.2 km/s, 54 ps, 4.7%; branch 2 at q = (1/13, 0, 1/7), ×8, 22 cm⁻¹, 2.6 km/s, 27 ps, 3.7%; branch 3 at q = (1/13, 0, 1/7), ×8, 41 cm⁻¹, 4.7 km/s, 7.5 ps, 3.4%; branch 3 at q = (1/13, 1/13, 0), ×4, 42 cm⁻¹, 4.2 km/s, 8.9 ps, 1.7%; branch 1 at q = (1/13, 0, 0), ×4, 13 cm⁻¹, 2.1 km/s, 27 ps, 1.5%; branch 2 at q = (1/13, 1/13, 1/7), ×8, 34 cm⁻¹, 3.0 km/s, 8.8 ps, 1.5%; branch 2 at q = (1/13, 1/13, 0), ×4, 31 cm⁻¹, 3.2 km/s, 13 ps, 1.4%. The modes nearest Γ also stand for the longer waves that the mesh misses, so their shares, and those of the lowest frequencies, depend on the mesh. The four-phonon rates are sampled at random, so the lifetime and share of a mode that is scattered mostly that way can be far off.", "It would be 23% higher without four-phonon scattering, the same with one isotope of each element, and 1% lower by relaxation times, which treat every collision as resisting the flow. Tunnelling between modes gives 14% of it, or 0.26 W/(m K), which is left out of the shares of the heat above. Our own correction for the longest sound waves, which phono3py's mesh samples poorly, gives 10% of the conductivity. In grains of 100 nm, whose walls scatter every phonon, it is 1.52 W/(m K), or 84% as much. That includes 0.26 W/(m K) of tunnelling, which was calculated again with the walls' scattering added to the modes' widths. Of the heat in those grains, tunnelling aside, half is carried below 72 cm⁻¹ and nine tenths below 237, and the lowest three branches carry 56%. With tunnelling, the conductivity within such a grain is 1.88 W/(m K) along a, 1.88 along b and 0.81 along c. Tunnelling isn't calculated again for the mean values without four-phonon scattering and with one isotope of each element, but is held at 0.26 W/(m K).", "By the fitted force constants, the lowest optical mode at Γ is 79 cm⁻¹, moving the atoms mostly perpendicular to c, with 46% of its kinetic energy on Ca, 28% on Zn and 21% on F; and the lowest mode of the waves that double the cell, at Z, is 39 cm⁻¹, moving the atoms mostly perpendicular to c, with 57% of its kinetic energy on Zn and 42% on As. Under 40 cm⁻¹ the fit can be off by tens of cm⁻¹, and can hide a weak instability. A mode can be low because its atoms are heavy, so these shares needn't show which atom is held most loosely.", "At 600 K its phonons are strongly damped. Heat then also shifts their frequencies, which is left out, and can change the value by a third or more.", "A separate calculation of its harmonic spectrum, by frozen waves, found no imaginary mode at its own wavevectors."]}, "run_times": {"this_property": ["Drawing of randomly displaced supercells: 1 s on 4 vCPUs (Intel Xeon).", "r²SCAN single point, 82 runs: from 11 s (24 atoms, 12 k-points) to 29 s (40 atoms, 2×2×2 k-mesh) on 4 vCPUs (AMD EPYC), summing to 30 min.", "r²SCAN single point, 12 runs: from 9 s (40 atoms, 12 k-points) to 20 s (40 atoms, 3×3×3 k-mesh) on 16 vCPUs (AMD EPYC), summing to 2.5 min.", "r²SCAN DFPT permittivity and Born charges with their ground state (8 atoms, 192 k-points, 605-point k-mesh for the density and further k-points of its own for the field's response): 30 s on 16 vCPUs (AMD EPYC).", "phono3py and FourPhonon, phonon Boltzmann transport with three-phonon scattering and randomly sampled four-phonon processes, after a fit of force constants to given forces (8 atoms, 1,183 three-phonon q-points): 2.4 min on 16 vCPUs (AMD EPYC).", "Together these used 3.4 vCPU-hours."]}}